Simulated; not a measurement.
{"formula": "C7H5ClN2O3", "space_group": "P2_1/c", "property": "electric field gradients and quadrupole couplings", "method": {"name": "r²SCAN+rVV10", "program": "dft", "known_error": "In our tests on 74 crystals, 83 quadrupole couplings of various elements lay typically 10% from the measured ones, and within 25% four times in five, though small ones can be far off."}, "notes": ["The gradients are for atoms at rest. Vzz is the tensor's principal value of largest size. A coupling is the size of eQVzz/h, for the isotope's tabulated quadrupole moment Q (Stone, IAEA, INDC(NDS)-0833, 2021). A site's number counts its element's sites in the structure's order.", "Our tests had no ²H, and no ¹⁴N in a molecule. Where water or a CH₃, NH₃ or NH₄ group turns, a measured coupling is an average, and can be far smaller.", "The remaining notes are on the crystal's structure and ground state.", "In a crystal of molecules, the gap in r²SCAN+rVV10 was typically 35 to 45% narrower than by G₀W₀ in our tests."], "caution": "Some of these results are doubtful; see the notes after them.", "structure": {"cell": {"a": 8.879, "b": 7.16, "c": 13.571, "beta": 118.94}, "sites": [["C", "4e", 0.0229, 0.2142, 0.4801], ["C", "4e", 0.0582, 0.6303, 0.3939], ["C", "4e", 0.103, 0.7086, 0.4992], ["C", "4e", 0.1141, 0.1322, 0.189], ["C", "4e", 0.1944, 0.2155, 0.5623], ["C", "4e", 0.2389, 0.2076, 0.1676], ["C", "4e", 0.3216, 0.1269, 0.5344], ["H", "4e", 0.014, 0.6533, 0.1014], ["H", "4e", 0.1486, 0.0773, 0.2717], ["H", "4e", 0.3709, 0.2085, 0.2353], ["H", "4e", 0.4242, 0.5974, 0.9154], ["H", "4e", 0.4693, 0.7422, 0.8291], ["O", "4e", 0.2697, 0.0259, 0.4495], ["O", "4e", 0.3068, 0.6761, 0.1699], ["O", "4e", 0.3903, 0.6197, 0.5893], ["N", "4e", 0.2791, 0.717, 0.5915], ["N", "4e", 0.488, 0.1563, 0.6037], ["Cl", "4e", 0.2015, 0.537, 0.3567]], "relaxed_in": "r²SCAN+rVV10", "starting_structure": "a measured one from the Crystallography Open Database"}, "values": {"sites": {"C1": {"Vzz_1e21_V_per_m2": 3.54, "asymmetry": 0.34}, "C2": {"Vzz_1e21_V_per_m2": -3.23, "asymmetry": 0.3}, "C3": {"Vzz_1e21_V_per_m2": 2.57, "asymmetry": 0.85}, "C4": {"Vzz_1e21_V_per_m2": 2.82, "asymmetry": 0.46}, "C5": {"Vzz_1e21_V_per_m2": 2.28, "asymmetry": 0.4}, "C6": {"Vzz_1e21_V_per_m2": 3.72, "asymmetry": 0.08}, "C7": {"Vzz_1e21_V_per_m2": 3.53, "asymmetry": 0.26}, "H1": {"Vzz_1e21_V_per_m2": 2.81, "asymmetry": 0.02, "isotope": "2H", "quadrupole_coupling_size_MHz": 0.194, "highest_NQR_line_MHz": 0.147}, "H2": {"Vzz_1e21_V_per_m2": 2.67, "asymmetry": 0.07, "isotope": "2H", "quadrupole_coupling_size_MHz": 0.185, "highest_NQR_line_MHz": 0.142}, "H3": {"Vzz_1e21_V_per_m2": 2.76, "asymmetry": 0.08, "isotope": "2H", "quadrupole_coupling_size_MHz": 0.191, "highest_NQR_line_MHz": 0.147}, "H4": {"Vzz_1e21_V_per_m2": 2.94, "asymmetry": 0.19, "isotope": "2H", "quadrupole_coupling_size_MHz": 0.203, "highest_NQR_line_MHz": 0.162}, "H5": {"Vzz_1e21_V_per_m2": 3.52, "asymmetry": 0.17, "isotope": "2H", "quadrupole_coupling_size_MHz": 0.244, "highest_NQR_line_MHz": 0.193}, "O1": {"Vzz_1e21_V_per_m2": -13.7, "asymmetry": 0.5, "isotope": "17O", "quadrupole_coupling_size_MHz": 8.48, "highest_NQR_line_MHz": 2.44}, "O2": {"Vzz_1e21_V_per_m2": -21.3, "asymmetry": 0.78, "isotope": "17O", "quadrupole_coupling_size_MHz": 13.2, "highest_NQR_line_MHz": 3.62}, "O3": {"Vzz_1e21_V_per_m2": -22.8, "asymmetry": 0.59, "isotope": "17O", "quadrupole_coupling_size_MHz": 14.1, "highest_NQR_line_MHz": 4.0}, "N1": {"Vzz_1e21_V_per_m2": -2.12, "asymmetry": 0.23, "isotope": "14N", "quadrupole_coupling_size_MHz": 1.05, "highest_NQR_line_MHz": 0.844}, "N2": {"Vzz_1e21_V_per_m2": -6.12, "asymmetry": 0.31, "isotope": "14N", "quadrupole_coupling_size_MHz": 3.03, "highest_NQR_line_MHz": 2.5}, "Cl": {"Vzz_1e21_V_per_m2": 37.3, "asymmetry": 0.28, "Vzz_axis": "towards a neighbouring C", "isotope": "35Cl", "quadrupole_coupling_size_MHz": 73.6, "highest_NQR_line_MHz": 37.3}}}, "ground_state": {"method": "r²SCAN+rVV10", "program": "dft", "energy_above_hull_meV_per_atom": 408, "magnetic_order": "none"}, "notes_on_the_results": {"notes": ["By Löwdin's projections, Cl's p orbital along the axis of Vzz holds 1.24 electrons, and the two across it 1.92 each on average. These counts move charge from anions to cations, so they compare only between sites with like neighbours, and to about 0.03 electron. In our tests such counts followed large changes of a gradient, but not always those of about 10%.", "Where the asymmetry is near 1, Vzz's sign and axis say little.", "The remaining notes are on the crystal's structure and ground state.", "Its volume ends 7% smaller than in the measured structure from which it began. The calculation leaves out thermal and zero-point expansion."]}, "run_times": {"this_property": ["r²SCAN+rVV10 single point with electric field gradients (72 atoms, 60 k-points): 17 s on 16 vCPUs (AMD EPYC).", "r²SCAN+rVV10 single point (72 atoms, 60 k-points): 24 s on 16 vCPUs (AMD EPYC).", "Together these used 11 vCPU-minutes."]}}